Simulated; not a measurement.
{"formula": "SrMg30NiO32", "space_group": "P4/mmm", "property": "band gap", "method": {"name": "HSE06, without phonons or spin–orbit coupling", "program": "dft", "known_error": "In our tests on 44 magnetic insulators of 3d metals, HSE06 missed the measured gap, mostly an edge of absorption, by 0.7 eV on average, and was usually too wide."}, "notes": ["Whether the gap is direct is left open, since the calculated cell is nearly 32 copies of a smaller one, whose bands it folds together.", "Excitations within a partly filled d shell can absorb light far below this gap.", "The remaining notes are on the crystal's structure and ground state.", "r²SCAN+U can choose the wrong magnetic order, or give one to a crystal that really has none."], "caution": "The crystal's structure or ground state is in some doubt; see the notes after the results.", "values": {"band_gap_eV": 5.56, "gap_type": null, "least_direct_gap_eV": null, "sizes_of_the_largest_moments_within_atomic_spheres_μB": {"Ni": 1.71}}, "structure": {"cell": {"a": 8.492, "c": 8.493}, "sites": [["Sr", "1a", 0, 0, 0], ["Mg", "1b", 0, 0, 0.5], ["Mg", "1d", 0.5, 0.5, 0.5], ["Mg", "2e", 0, 0.5, 0.5], ["Mg", "2f", 0, 0.5, 0], ["Mg", "4j", 0.2557, 0.2557, 0], ["Mg", "4k", 0.2507, 0.2507, 0.5], ["Mg", "8s", 0.2552, 0, 0.255], ["Mg", "8t", 0.2511, 0.5, 0.25], ["Ni", "1c", 0.5, 0.5, 0], ["O", "2g", 0, 0, 0.2705], ["O", "2h", 0.5, 0.5, 0.2521], ["O", "4i", 0, 0.5, 0.2536], ["O", "4l", 0.2706, 0, 0], ["O", "4m", 0.2538, 0, 0.5], ["O", "4n", 0.2525, 0.5, 0], ["O", "4o", 0.2512, 0.5, 0.5], ["O", "8r", 0.2501, 0.2501, 0.2496]], "relaxed_in": "r²SCAN+U (U = 2.4 eV on Ni)", "starting_structure": "a calculated one from the Materials Project"}, "ground_state": {"method": "r²SCAN+U", "program": "dft", "energy_above_hull_meV_per_atom": 43, "band_gap_eV": 4.27, "magnetic_order": "ferromagnetic", "kind_of_order_is_decided_in_this_method": false}, "notes_on_the_results": {"notes": ["The remaining notes are on the crystal's structure and ground state.", "The magnetic order is undecided, since the lowest states are too close to rank with confidence. The spins lie 8.5 Å or more apart and hardly couple, so they would be paramagnetic at all but the lowest temperatures.", "The gap depends on the order: in r²SCAN+U and on the same k-points, another state, with opposed spins and no net moment, has a gap that is 0.06 eV wider."]}, "run_times": {"this_property": ["HSE06 single point with band energies (64 atoms, 8 k-points, bands at 3 k-points, spin-polarised): 68 s on 32 vCPUs (Intel Xeon)."]}}